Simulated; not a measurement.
{"what": "Modifying a surface, as before an etch: added O, on diamond(111), with one H on each top C atom", "coverage": "16 O atoms in the cell, which is 18.3 per nm², or 1 for each (1×1) cell of the unreconstructed face", "series": "The coverage changes, through 1, 2, 8 and 16 in the cell.", "method": "Plane-wave PAW DFT in our DFT code, with a smooth cutoff centred on 570 eV, a Γ-centred 3×3 mesh, a dipole correction, and Gaussian smearing of 0.02 eV, extrapolated to zero. Slabs and gases were relaxed in r²SCAN+rVV10. RPBE, rev-vdW-DF2 and HSE06 are single points on the r²SCAN+rVV10 structures and lattice, and of those only rev-vdW-DF2 has dispersion. The cell keeps the untreated lattice, so a modified layer can be strained. Energies have no zero-point, thermal or spin–orbit terms, and none is a barrier. Each slab's energy had a search for lower electronic states, spin-polarised ones included (a lighter one in HSE06). Each gas is the lowest of a few shapes, in each functional's own lowest spin, which needn't be the measured ground state.", "starting_surface": "C₉₆H₃₂, over 87.7 Å². The slab was cut from the bulk crystal, with 3 bilayers and an H-capped back. The lowest bilayer and its H are held.", "search": "Basin hopping with short anneals, on the learned potentials PET-MAD-XS and PET-MAD-S (1.6), which have no spin, tried 26,843 structures, with the added atoms on the surface, in its bonds and beneath it. The lowest structures at a lower coverage (repeated at other sites) were also tried here, first on a learned potential. The surface's own atoms could move, but none was added or lost. A structure didn't count if a molecule had come off, if two like added atoms had bonded, if one lay among the held atoms, or if it stood over 6 Å above the starting top. DFT calculated 15 of them and relaxed 6, with PET-MAD-S choosing the optimiser's steps. The lowest in this cell needn't be the real surface's form, nor one that it can reach.", "known_errors": "This kind's check against measurements passed for structures, and missed for energies and levels. In r²SCAN+rVV10, 25 bond lengths of adatoms on metals, Si and Ge were off by a mean 1.3% (0.03 Å), and the commonest site was right in all 30 layers, though for I on Ni(100) the lowest structure was a rebuilt one, and not the measured overlayer. It overbound H, O, Cl and I on metals by a mean 12% of the bond to the free atom (0.41 eV in 14 cases, against a mark of 8%), and by 28% in the four with a halogen. On those 14, rev-vdW-DF2 erred by 12% and RPBE by 5%. They take the lowest calculated coverage, which can be below the measured one. In r²SCAN+rVV10, eight changes of a work function, ionisation energy or electron affinity were off by a mean 38% (0.51 eV, against a mark of 25%), and 11 of 12 measured signs were right. The largest error was 87% (2.6 eV), for O on diamond, where the search found a rebuilt layer that the real surface needn't have. No binding energy was checked on a semiconductor. Against nine measured enthalpies of reactions among main-group gases, the bare electronic energies were off by a mean 2% (0.16 eV) in r²SCAN+rVV10, 8% in RPBE, 5% in rev-vdW-DF2 and 2% in HSE06. Against four of tungsten's fluorides, which also lack spin–orbit coupling, r²SCAN+rVV10 overbound by a mean 7% (0.9 eV). Removal energies haven't been checked against measurements, and aren't etch rates. They can jump by several eV between coverages, with how well the hole heals. Of about 1,600 whose remaining atoms another calculation also reached, a fifth were over 10% lower with the rest in its lowest known form. RPBE's removal energies can be far below the others'. In one test each on Si, TiN and HfO₂, relaxing the slabs in RPBE at its own volume raised them by 1, 5 and 19% (up to 0.65 eV), which closed under a fifth of that difference. A second search, twice as hard and from another seed, ended over 0.05 eV a cell above or below the first in 3 of 78 plain overlayers, and in 33 of 76 rebuilt layers. Those 33 differed by a median 3% of the mean reaction energy (0.04 eV), and four by over 10%. On the same structures and one k-point, VASP differed from our DFT code by a mean 0.7% in both 173 reaction energies (0.01 eV) and 100 removal energies (0.03 eV).", "lowest_structure_in_r²SCAN+rVV10": "The added atoms lie on the surface, and break none of its back bonds.", "reaction_energies_eV (negative is downhill)": [{"reaction": "1/2 O₂(g) → O(surface)", "mean_from_the_starting_surface": {"r²SCAN+rVV10": -1.51, "RPBE": -0.92, "rev-vdW-DF2": -1.47, "HSE06": -1.36}, "methods_on_its_sign": "they agree", "mean_from_8_to_16_in_the_cell": {"r²SCAN+rVV10": -1.17, "RPBE": -0.5, "rev-vdW-DF2": -1.11, "HSE06": -1.01}}, {"reaction": "O(g) → O(surface)", "mean_from_the_starting_surface": {"r²SCAN+rVV10": -4.34, "RPBE": -3.82, "rev-vdW-DF2": -4.55, "HSE06": -4.08}, "methods_on_its_sign": "they agree"}, {"reaction": "H₂O(g) → O(surface) + H₂(g)", "mean_from_the_starting_surface": {"r²SCAN+rVV10": 0.97, "RPBE": 1.44, "rev-vdW-DF2": 0.96, "HSE06": 1.25}, "methods_on_its_sign": "they agree"}], "taking_off_an_atom": {"about": "The energy to take one atom of the surface into the gas, alone or with ligands from within 5 Å. PET-MAD-S ranked up to 12 unlike atoms that have enough within that reach, mostly with only their own and the nearest others, and DFT relaxed what the easiest of those left behind. That had no further search, so each value is an upper bound on its reaction's energy in this cell. A lone atom was taken from a modified site. Bonds and moves are net changes, since a like atom can drop into the hole. Only these products were tried.", "from_this_surface": [{"leaves_as": "C(g)", "its_unpaired_electrons_in_r²SCAN+rVV10": 2, "energy_eV": {"r²SCAN+rVV10": 12.23, "RPBE": 10.79, "rev-vdW-DF2": 12.04, "HSE06": 12.77}, "methods_on_the_sign": "they agree", "bonds_cut": {"C–C": 3, "C–O": 1}, "atoms_tried": 1, "largest_move_of_the_rest_Å": 2.88}, {"leaves_as": "CO(g)", "its_unpaired_electrons_in_r²SCAN+rVV10": 0, "energy_eV": {"r²SCAN+rVV10": 6.08, "RPBE": 4.68, "rev-vdW-DF2": 5.89, "HSE06": 6.1}, "methods_on_the_sign": "they agree", "bonds_cut": {"C–C": 3, "O–H": 1}, "net_bonds_gained_by_the_rest": {"O–H": 1}, "its_ligands": "It had 1 of its 1 ligand already.", "atoms_tried": 2, "largest_move_of_the_rest_Å": 4.92}, {"leaves_as": "CO₂(g)", "its_unpaired_electrons_in_r²SCAN+rVV10": 0, "energy_eV": {"r²SCAN+rVV10": 2.28, "RPBE": 0.45, "rev-vdW-DF2": 2.19, "HSE06": 2.06}, "methods_on_the_sign": "they agree", "bonds_cut": {"C–C": 3, "O–H": 2, "C–O": 1}, "net_bonds_gained_by_the_rest": {"C–H": 2}, "its_ligands": "It had 1 of its 2 ligands, and took 1 from other atoms.", "atoms_tried": 2, "largest_move_of_the_rest_Å": 1.88}], "from_the_starting_surface": [{"leaves_as": "CH(g)", "its_unpaired_electrons_in_r²SCAN+rVV10": 1, "energy_eV": {"r²SCAN+rVV10": 11.48, "RPBE": 10.68, "rev-vdW-DF2": 11.51, "HSE06": 11.79}, "methods_on_the_sign": "they agree", "bonds_cut": {"C–C": 3}, "its_ligands": "It had 1 of its 1 ligand already.", "atoms_tried": 2, "largest_move_of_the_rest_Å": 0.11}]}, "the_modified_layer": {"about": "All in r²SCAN+rVV10, as means over each group. For the surface's own atoms, two numbers are the values before and after the modification. Bonds are judged by distance. A back bond joins two of the starting surface's atoms, other than H and terminal groups, and counts as broken once it's 25% longer or another atom has gone into it. ICOHP (more negative for a stronger covalent bond, and not a bond energy) and the bond order ICOBI come from our DFT code's own, still provisional projection, and compare only between bonds of the same elements. Bader's charges are left out where their basins are in doubt. Löwdin's depend on the projection, and show only trends.", "added_atoms": [{"atoms": "16 O, bonded to 1 C and 1 H", "height_over_those_Å": 0.57, "Bader_charge_e": -1.16, "Löwdin_charge_e": -0.5, "O–C": {"length_Å": 1.417, "ICOHP_eV": -12.0, "ICOBI": 0.96}, "O–H": {"length_Å": 0.993, "ICOHP_eV": -8.98, "ICOBI": 0.67}}], "lowest_and_highest_added_atom_over_the_starting_top_Å": [0.33, 0.33], "mean_distance_to_the_nearest_like_added_atom_Å": {"O": 2.49}, "the_surface's_atoms": [{"atoms": "16 C, bonded to 1 O of the added atoms", "rise_Å": 0.02, "Bader_charge_e": [0.02, 0.52], "change_of_Löwdin_charge_e": 0.35, "back_bonds_an_atom": {"before": 3.0, "kept": 3.0}, "kept_back_bonds": {"to": "C", "length_Å": [1.532, 1.54], "ICOHP_eV": [-10.78, -10.66], "ICOBI": [0.967, 0.937]}}], "broken_back_bonds_in_the_cell": 0}, "levels_eV": {"about": "The edges are the highest filled and lowest empty levels on the mesh, from the vacuum over the top face. The whole slab's are often states of its untreated back, so the upper half's take only levels with a third or more of their weight above about the starting slab's middle, and can jump by 1 eV or more as a level crosses that share. They are a thin slab's, which may be surface states, and aren't the bulk's ionisation energy or electron affinity.", "edges": {"r²SCAN+rVV10": {"before": {"whole_slab": [-3.81, -0.7], "upper_half": [-3.81, -0.7]}, "after": {"whole_slab": [-4.91, -2.53], "upper_half": [-4.91, "none near the gap"]}}, "HSE06": {"before": {"whole_slab": [-4.24, -0.72], "upper_half": [-4.24, -0.72]}, "after": {"whole_slab": [-5.62, -2.77], "upper_half": [-5.62, "none near the gap"]}}}, "rise_of_the_vacuum_level_over_the_held_atoms'_potential": {"r²SCAN+rVV10": 1.95, "RPBE": 1.85, "rev-vdW-DF2": 1.87, "HSE06": 2.13}}, "other_structures": {"others_that_r²SCAN+rVV10_relaxed_to_within_0.01_to_0.2_eV_a_cell": 2, "some_with_other_sites_or_bonds (which needn't be the next lowest)": [{"r²SCAN+rVV10_energy_above_this_one_eV_a_cell": 0.86, "added_atoms": "16 O bonded to 1 C and 1 H. Broken bonds of the surface's own: 32. New ones: 32."}]}, "structure": {"about": "Relaxed in r²SCAN+rVV10, in Cartesian Å, and without its 48 deepest atoms.", "cell": [[10.062, 0.0, 0.0], [-5.031, 8.714, 0.0], [0.0, 0.0, 26.0]], "added": ["O 3.75 5.03 9.14", "O 1.23 5.03 9.14", "O 5.05 2.85 9.14", "O 2.54 2.85 9.14", "O 6.26 0.67 9.14", "O 3.75 0.67 9.14", "O -2.49 7.21 9.14", "O 5.05 7.21 9.14", "O -1.28 5.03 9.14", "O 6.26 5.03 9.14", "O 0.02 2.85 9.14", "O 7.57 2.85 9.14", "O 1.23 0.67 9.14", "O 8.78 0.67 9.14", "O 2.54 7.21 9.14", "O 0.02 7.21 9.14"], "others": ["H -4.58 8.06 9.42", "H 3.32 5.88 9.42", "H 2.97 3.70 9.42", "H 0.81 5.88 9.42", "H 0.81 1.52 9.42", "H 2.97 8.06 9.42", "H 0.45 8.06 9.42", "H 3.32 1.52 9.42", "H -1.71 5.88 9.42", "H -2.07 8.06 9.42", "H 5.84 5.88 9.42", "H 0.45 3.70 9.42", "H 5.84 1.52 9.42", "H -2.07 3.70 9.42", "H 8.35 1.52 9.42", "H 5.48 3.70 9.42", "C 5.04 2.90 7.72", "C -2.51 7.25 7.72", "C 7.55 2.90 7.72", "C 0.01 2.90 7.72", "C 1.25 5.08 7.72", "C 0.01 7.25 7.72", "C 3.77 5.08 7.72", "C 2.52 7.25 7.72", "C 3.77 0.72 7.72", "C 2.52 2.90 7.72", "C 6.28 0.72 7.72", "C 6.28 5.08 7.72", "C 5.04 7.25 7.72", "C -1.26 5.08 7.72", "C 8.80 0.72 7.72", "C 1.25 0.72 7.72", "C 2.51 5.80 7.21", "C 1.26 7.98 7.21", "C 3.78 7.98 7.21", "C 3.78 3.63 7.21", "C 7.54 1.45 7.21", "C 0.00 5.80 7.21", "C 0.00 1.45 7.21", "C 1.26 3.63 7.21", "C 5.03 5.80 7.21", "C 5.03 1.45 7.21", "C 6.29 3.63 7.21", "C -2.52 5.80 7.21", "C -3.77 7.98 7.21", "C -1.26 7.98 7.21", "C -1.26 3.63 7.21", "C 2.51 1.45 7.21", "C 0.00 5.81 5.67", "C 2.51 5.81 5.67", "C 1.26 7.99 5.67", "C 2.51 1.45 5.67", "C 1.26 3.63 5.67", "C 5.03 1.45 5.67", "C 7.55 1.45 5.67", "C 0.00 1.45 5.67", "C -1.26 7.99 5.67", "C 3.77 3.63 5.67", "C 5.03 5.81 5.67", "C 3.77 7.99 5.67", "C -2.52 5.81 5.67", "C -3.77 7.99 5.67", "C 6.29 3.63 5.67", "C -1.26 3.63 5.67", "C 0.00 8.71 5.15", "C 5.03 4.36 5.15", "C 0.00 0.00 5.15", "C 1.26 2.18 5.15", "C 0.00 4.36 5.15", "C 1.26 6.54 5.15", "C 3.77 6.54 5.15", "C 2.52 8.71 5.15", "C 3.77 2.18 5.15", "C 2.52 4.36 5.15", "C 6.29 2.18 5.15", "C 6.29 6.54 5.15", "C -1.26 6.54 5.15", "C -2.51 8.71 5.15", "C 8.80 2.18 5.15", "C -2.51 4.36 5.15"]}, "beyond_DFT": {"method": "The RPA is exact exchange and the random-phase approximation's correlation on PBEsol's orbitals, in our DFT code, as single points without spin on the r²SCAN+rVV10 structures, and rSE adds renormalised single excitations. The slabs have one shifted k-point, or 2×2 where that needed a large correction, and 10 Å or more of vacuum, and the response a cutoff of 200 eV, with our DFT code's own corrections for the mesh and that cutoff. A 2×2 mesh moved three such energies by at most 2%, and six with large corrections by 1 to 22% (about 0.02 eV at most). 400 eV moved three on Si(100) by about 1%. These values haven't been checked against measurements.", "k_mesh": "1×1", "reaction": "H₂O(g) → O(surface) + H₂(g)", "mean_from_the_starting_surface_eV": {"RPA": 1.08, "RPA+rSE": 0.88}}, "run_times": ["r²SCAN+rVV10 relaxation of the starting surface in our DFT code, with other functionals' single points (128 atoms): 671 s on 16 vCPUs (AMD EPYC 9755).", "r²SCAN+rVV10 relaxations of a gas in our DFT code, with other functionals' single points, 8 runs (1 to 3 atoms): 29 to 1,543 s each on 8 vCPUs (AMD EPYC).", "relaxations with the treatment undone, on the learned potential PET-MAD-S (1.6): 47 s on 16 vCPUs (Intel Xeon 6975P-C).", "r²SCAN+rVV10 relaxations of the surfaces that products leave behind, in our DFT code, with other functionals' single points, 2 runs (126 to 141 atoms): 3,069 to 4,373 s each on 16 vCPUs (Intel Xeon 6975P-C).", "HSE06 single points in our DFT code, from r²SCAN+rVV10's states, 2 runs (128 to 144 atoms): 67 to 101 s each on one H100.", "a look for atoms to remove, on the learned potential PET-MAD-S (1.6): 130 s on 16 vCPUs (AMD EPYC 9755).", "basin hopping on the learned potentials PET-MAD-XS and PET-MAD-S (1.6), 2 runs (144 atoms): 4,251 to 5,048 s each on 16 vCPUs (AMD EPYC, Intel Xeon).", "r²SCAN+rVV10 relaxations of a coverage's candidates in our DFT code, with other functionals' single points (144 atoms): 2,263 s on 16 vCPUs (AMD EPYC 9755).", "relaxations with a learned potential, and not DFT (144 atoms): 2 s on one shared H100.", "the RPA on PBEsol's orbitals, in our DFT code, 4 runs (2 to 144 atoms): 11 to 26 s each on one H100."]}